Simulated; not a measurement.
{"formula": "Mg3Pt", "space_group": "P6_3/mmc", "property": "Bader charges", "method": {"name": "r²SCAN, with Bader's analysis of the density", "program": "our DFT code", "known_error": "In our tests on over 100 crystals, our DFT code's and VASP's mean charges of an element differed by 0.01 e in the median, and by about 0.3 e at most, in perchlorates, where our DFT code's match a calculation with all the electrons."}, "notes": ["A Bader charge is not an oxidation state: in a salt it's usually smaller, and in an alloy it also counts how the atoms share the space.", "Our own script averages the atoms' charges, and gives any maximum of the density on a bond between two like atoms of a non-metal or metalloid to those atoms.", "Electrons between the atoms, as in an electride, count as an atom's unless the density has a maximum there.", "The values leave out spin–orbit coupling.", "The remaining notes are on the crystal's structure and ground state.", "A real form can lie above another if it is made at high pressure or temperature. DFT can also misrank two forms, as r²SCAN puts rutile above anatase, and hcp Co above bcc."], "caution": "The crystal's structure or ground state is in some doubt; see the notes after the results.", "values": {"mean_charges_e": {"Mg": 1.48, "Pt": -4.44}, "mean_basin_volumes_Å3": {"Mg": 7.3, "Pt": 53.9}}, "structure": {"cell": {"a": 4.597, "c": 8.273}, "sites": [["Mg", "2b", 0, 0, 0.25], ["Mg", "4f", "1/3", "2/3", 0.5771], ["Pt", "2c", "1/3", "2/3", 0.25]], "relaxed_in": "r²SCAN", "starting_structure": "a calculated one from the Materials Project"}, "ground_state": {"method": "r²SCAN", "program": "our DFT code", "energy_above_hull_meV_per_atom": 17, "magnetic_order": "none"}, "notes_on_the_results": {"notes": ["The remaining notes are on the crystal's structure and ground state.", "The crystal lies 17 meV per atom above another structure of this formula, one from the Materials Project in space group P6_3cm."]}, "run_times": {"this_property": ["Our DFT code, r²SCAN single point with Bader charges (8 atoms, 726 k-points): 23 s on 4 vCPUs (AMD EPYC)."]}}